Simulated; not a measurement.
{"formula": "Ta4NbGeB2", "space_group": "I4/mcm", "property": "orbital make-up of the electronic states", "method": {"name": "r²SCAN, with Löwdin's projections of the states", "program": "our DFT code", "known_error": "In our tests on 61 crystals, our DFT code and VASP agreed within 0.05 eV on a centre and 1 point on a share nine times in ten, but another choice of orbitals often changes a share by 10 to 60% of itself, and typically moves a centre by 0.1 eV, or by 0.3 for an early metal's d and 0.7 for a metal's p."}, "notes": ["Our DFT code projects the states on free atoms' orbitals, made orthogonal by Löwdin's method, and our own script averages over energy, so counts and shares are approximate.", "A shell's centre is the mean energy of the middle 80% of its filled states, over all its element's atoms, and its marks are the means around their 10% and 90% points. Its count includes its share of the bonds, so a formally empty shell has one too.", "Energies are from the Fermi level, and states are counted down to −17 eV. A shell may have gaps between its marks, so its centre is a mean and needn't be a level. Weight in a distant band can pull a mark far out, and the centre too.", "Densities of states are of both spins, and are converged to about 5%, except beside narrow peaks and in dips. Those at the Fermi level are averaged over about 0.1 eV, so beside a steep edge they take in its tail.", "The rest of the states lies in shells that aren't named, such as most elements' outer s, or in no orbital, as between the atoms. Most metals' empty p shells aren't projected on, so their neighbours' counts and shares take in part of that weight.", "These states are calculated without spin–orbit coupling, which would split Ta 5d."], "structure": {"cell": {"a": 6.256, "c": 11.605}, "sites": [["Ta", "16l", 0.1668, 0.6668, 0.1368], ["Nb", "4c", 0, 0, 0], ["Ge", "4a", 0, 0, 0.25], ["B", "8h", 0.3828, 0.8828, 0]], "relaxed_in": "r²SCAN", "starting_structure": "a calculated one, made by putting other elements into a structure from the Materials Project or the Crystallography Open Database and relaxing it with the learned potential PET-OMat"}, "values": {"filled_shells": {"Ta 5d": {"electrons_per_atom": 4.0, "centre_eV": -2.38, "lower_mark_eV": -6.2, "upper_mark_eV": -0.6}, "Nb 4d": {"electrons_per_atom": 4.3, "centre_eV": -2.45, "lower_mark_eV": -6.1, "upper_mark_eV": -0.9}, "Ge 4s": {"electrons_per_atom": 1.2, "centre_eV": -9.83, "lower_mark_eV": -10.8, "upper_mark_eV": -6.1}, "Ge 4p": {"electrons_per_atom": 3.0, "centre_eV": -3.77, "lower_mark_eV": -5.9, "upper_mark_eV": -1.8}, "B 2p": {"electrons_per_atom": 2.6, "centre_eV": -3.45, "lower_mark_eV": -6.6, "upper_mark_eV": -1.4}}, "states_at_the_fermi_level_per_eV_per_atom": 0.29, "mean_states_per_eV_per_atom_in_ranges_from_the_fermi_level": {"−1.5 to 0 eV": 0.69, "−0.3 to 0 eV": 0.4, "0 to 0.3 eV": 0.22, "0 to 1.5 eV": 0.28}, "shares_at_the_fermi_level_percent": {"Ta 5d": 75, "Nb 4d": 10, "B 2p": 6, "Ge 4p": 2, "the rest": 6}, "states_at_the_fermi_level_per_eV_per_atom_of_its_element": {"Ta 5d": 0.43, "Nb 4d": 0.23, "Ge 4s": 0.01, "Ge 4p": 0.044, "B 2p": 0.07}}, "ground_state": {"method": "r²SCAN", "program": "our DFT code", "energy_above_hull_meV_per_atom": 2, "magnetic_order": "none"}, "notes_on_the_results": {"notes": ["Within 1.5 eV of the Fermi level the density of states, per eV and atom and averaged over about 0.1 eV, is highest (1.22) at the lower end of that range. Within 1.5 eV of the Fermi level it is lowest (0.13) at +0.45 eV."]}, "run_times": {"this_property": ["Our DFT code, r²SCAN single point with density of states (16 atoms, 7×7×7 k-mesh, 12×12×12 k-mesh for the density of states): 28 s on 16 vCPUs (AMD EPYC)."]}}